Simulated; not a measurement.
{"formula": "NiPdPtAl", "space_group": "Pmmm", "property": "magnetic ground state among collinear orders", "method": {"name": "r²SCAN", "program": "dft", "known_error": "On metals of V to Ni other than oxides and halides in our tests, it told rightly whether a magnet has a net moment or is an antiferromagnet in 82 of 96, made strong magnets' net moments 14% too large on average, and gave moments to 13 of 22 that have no magnetic order. Its competing phases and elements may have used any of our builds. Put on one zero, their energies agreed within 0.13 meV per atom in nine of ten, but about one magnetic run in fifty ended in another state."}, "notes": ["The moments are spins alone, and a site's is that within a sphere whose radius is about 0.4 of its atom's shortest bond.", "The values with spin–orbit coupling rest on a further run, with no atom moved and the spins started along c. All the others leave it out.", "Moments that are too large can reverse the polarisation's sign, as they do in iron.", "In our tests r²SCAN made most magnetic metals' net moments too large, a few by over half. A weak moment can be several times too large, and even a large one may not be real."], "caution": "Some of these results are doubtful; see the notes after them.", "structure": {"cell": {"a": 3.544, "b": 3.88, "c": 3.913}, "sites": [["Ni", "1a", 0, 0, 0], ["Pd", "1f", 0.5, 0.5, 0], ["Pt", "1d", 0.5, 0, 0.5], ["Al", "1g", 0, 0.5, 0.5]], "relaxed_in": "r²SCAN", "starting_structure": "a calculated one from the Alexandria database"}, "values": {"magnetic_order": "ferromagnetic", "kind_of_order_is_decided_in_this_method": true, "net_moment_μB_per_formula_unit": 0.8, "magnetisation_T": 0.17, "site_moments_μB": {"Ni": 0.66, "Pd": 0.13, "Pt": 0.13}, "spin_polarisation_at_fermi_level_percent": -64, "with_spin_orbit": {"sizes_of_spin_moments_μB": {"Ni": 0.65}, "net_spin_moment_μB_per_formula_unit": 0.79}, "without_it_on_the_same_k_points": {"sizes_of_spin_moments_μB": {"Ni": 0.66}, "net_spin_moment_μB_per_formula_unit": 0.81}, "list_of_orders": [{"order": "parallel spins", "energy_meV_per_magnetic_atom": 0}, {"order": "spins opposed in half of the Ni–Ni pairs at 3.55 Å, none at 3.88 Å and none at 3.91 Å", "energy_meV_per_magnetic_atom": 11.0}, {"order": "spins opposed in all of the Ni–Ni pairs at 3.55 Å, none at 3.88 Å and none at 3.91 Å", "energy_meV_per_magnetic_atom": 32}, {"order": "spins opposed in none of the Ni–Ni pairs at 3.55 Å, none at 3.88 Å and all at 3.91 Å", "energy_meV_per_magnetic_atom": 40}]}, "ground_state": {"method": "r²SCAN", "program": "dft", "energy_above_hull_meV_per_atom": 52}, "notes_on_the_results": {"notes": ["By their coarse meshes of k-points, the list's energies can be several meV off.", "The polarisation is averaged over about 0.1 eV, and is negative since it favours the minority spin.", "This is the lowest state found from ten collinear starts. The list's distances and energies, per Ni, are from rougher runs with fewer k-points, on the structure relaxed from parallel spins. With the two compared states relaxed and with the full k-points, the best other state of short period (spins opposed in none of the pairs at 3.55 Å, none at 3.88 Å and all at 3.91 Å) lies 33 meV per Ni higher. An order that turns over less often, as with two layers up and two down, or unevenly, as with one spin in four, lies closer to parallel spins, at +14.9 meV per Ni with the full k-points, but isn't counted as the best other state. The list leaves out further states, from +43 up."]}}